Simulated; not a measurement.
{"formula": "Mg6FeGa2", "space_group": "P-62m", "property": "magnetocrystalline anisotropy and orbital moments", "method": {"name": "r²SCAN with spin–orbit coupling, in the projected form, by second variation, summed by tetrahedra", "program": "dft", "known_error": "On 20 ferromagnetic metals in our tests, given their measured structures and orders, it had the measured easy direction for 16 and the anisotropy constant within a factor of two for 10, but another order can reverse its sign. r²SCAN has no unique form for spins that can tilt. On 60 random magnets with small cells, in the DFT code but with smearing, older PAW data and coarser k-meshes, the spin–orbit part in its multicollinear form, which we trust less, differed from the projected form's by a median of 21%, and had the other sign for 6. In the projected form, second variation came within 10% of self-consistent runs for 56 of the 58 of those that had both."}, "notes": ["The anisotropy is for 0 K, and includes the dipolar energy. We haven't tested the orbital moments against measurements.", "An element's sites are numbered as they come in the structure.", "The remaining notes are on the crystal's structure and ground state.", "r²SCAN puts the magnetic metals Cr, Fe and Co too low in energy beside many of their compounds, so one that has been made can seem unstable, most of all where that element is among its competing phases.", "r²SCAN can give a metal moments that are too large, or that the real one lacks, and can choose the wrong order."], "caution": "The crystal's structure or ground state is in some doubt; see the notes after the results.", "values": {"anisotropy_constant_MJ_per_m3": 0.15, "anisotropy_energy_meV_per_magnetic_atom": 0.16, "easy_axis": "c", "hard_axis": "[120]", "direction_is_clear_of_the_k_point_error": true, "orbital_moments_μB": {"spins along c": {"Fe": 0.075}, "spins along a": {"Fe": 0.073}}}, "structure": {"cell": {"a": 7.979, "c": 3.096}, "sites": [["Mg", "3f", 0.3677, 0, 0], ["Mg", "3g", 0.7145, 0, 0.5], ["Fe", "1a", 0, 0, 0], ["Ga", "2d", "1/3", "2/3", 0.5]], "relaxed_in": "r²SCAN", "starting_structure": "a calculated one from the Alexandria database"}, "ground_state": {"method": "r²SCAN", "program": "dft", "energy_above_hull_meV_per_atom": 111, "magnetic_order": "antiferromagnetic"}, "notes_on_the_results": {"notes": ["In the calculated order, spins are parallel out to 6.19 Å, and opposed in 2/3 of the Fe–Fe pairs at 7.98 Å and in 2/3 at 8.56 Å. The real crystal's pattern can be another.", "Spin–orbit coupling is added to the collinear state by second variation. In r²SCAN the spin moments within atomic spheres are Mg2 ±0.03, Fe ±2.84 μB.", "The easiest direction is c. Spins along a cost 0.158 meV per magnetic atom more, and along [120], the hardest, 0.208. The barrier between the first two is K = 0.149 MJ/m³, to within about 0.008 from the k-points and how they are summed. The order has less symmetry than the crystal, and this is for the domain whose spins are reversed by the shortest step along [110] and kept by that along a.", "In meV per magnetic atom, the energy along a less that along c is made of +0.119 from spin–orbit coupling in second variation with smearing, −0.001 from removing the smearing and +0.041 from the dipolar fields between the atoms (without a sample's shape). Half the change in each element's spin–orbit energy is Mg +0.002, Fe +0.100, Ga +0.017. That splits what two elements cause together equally between them, and would add up to the first part if second order were exact.", "Orbital moments are means over a site's atoms, projected on orthogonalised (Löwdin) atomic orbitals, in second variation, and positive where parallel to the atom's spin.", "The dipolar part is summed over the spin density of the run without spin–orbit coupling. It leaves out each atom's field on itself, taking an atom to be all the points that lie nearest to it. With touching spheres as the atoms, it would be +0.038 meV per magnetic atom, in place of +0.041.", "In its projected form, r²SCAN sees the spin density only along the direction that is being tested, so a tilt of the spins away from that direction has no exchange field.", "The finest k-mesh has 960 points. The directions' energies are summed on it by tetrahedra, which have no smearing but converge more slowly with the k-mesh. The density, the spin and orbital moments and the elements' shares have a Gaussian smearing of 0.1 eV. The PAW data and the cutoff, of 561 eV, are the defaults of the DFT code.", "The remaining notes are on the crystal's structure and ground state.", "In its magnetic order, a distortion shifts atoms by up to 0.02 Å, which is averaged out in the structure that is given."]}, "run_times": {"this_property": ["r²SCAN single point (18 atoms, 120 k-points, spin-polarised): 34 s on 8 vCPUs (Intel Xeon).", "NumPy and SciPy, dipolar sum over the spin density: 7 s on 8 vCPUs (Intel Xeon).", "r²SCAN single point with force-theorem magnetic anisotropy, continued from the converged state (18 atoms, 120 k-points, 960-point k-mesh for the non-self-consistent bands, spin-polarised): 6.7 min on 8 vCPUs (Intel Xeon).", "Together these used 59 vCPU-minutes."]}}